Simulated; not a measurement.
{"formula": "Bi2Cu2O2TeS", "space_group": "P4mm", "property": "Bader charges", "method": {"name": "r²SCAN, with Bader's analysis of the density", "program": "our DFT code", "known_error": "In our tests on over 100 crystals, our DFT code's and VASP's mean charges of an element differed by 0.01 e in the median, and by about 0.3 e at most, in perchlorates, where our DFT code's match a calculation with all the electrons."}, "notes": ["Sites are numbered by element in the order of the structure's list, and are given only where an element's atoms differ by 0.05 e or more.", "A Bader charge is not an oxidation state: in a salt it's usually smaller, and in an alloy it also counts how the atoms share the space.", "Our own script averages the atoms' charges, and gives any maximum of the density on a bond between two like atoms of a non-metal or metalloid to those atoms.", "The values leave out spin–orbit coupling.", "The remaining notes are on the crystal's structure and ground state.", "r²SCAN binds monovalent Cu in oxides too weakly against divalent Cu and the metal, by about 0.1 eV for each Cu atom in our test against measurement. So it makes Cu₂O unstable against CuO and Cu, though the real one is stable.", "The ground state's two gaps alone don't show whether spin–orbit coupling has inverted the bands.", "r²SCAN puts Cu's and Ag's filled d levels too high, so such a compound's gap is typically 0.6 to 1.1 eV too narrow, and can close.", "With spin–orbit coupling a gap in r²SCAN is usually too narrow, unless the bands are inverted, so it needn't be nearer the real one than the gap without."], "structure": {"cell": {"a": 3.95, "c": 9.153}, "sites": [["Bi", "1a", 0, 0, 0], ["Bi", "1b", 0.5, 0.5, 0.2714], ["Cu", "2c", 0.5, 0, 0.6741], ["O", "2c", 0.5, 0, 0.1291], ["Te", "1a", 0, 0, 0.4708], ["S", "1b", 0.5, 0.5, 0.8112]], "relaxed_in": "r²SCAN", "starting_structure": "a calculated one from the Open Quantum Materials Database"}, "values": {"mean_charges_e": {"Bi": 1.73, "Cu": 0.37, "O": -1.24, "Te": -0.72, "S": -1.02}, "charges_of_unlike_sites_e": {"Bi1": 1.82, "Bi2": 1.63}, "mean_basin_volumes_Å3": {"Bi": 19.2, "Cu": 13.2, "O": 12.5, "Te": 30.9, "S": 21.9}}, "ground_state": {"method": "r²SCAN", "program": "our DFT code", "energy_above_hull_meV_per_atom": 20, "magnetic_order": "none"}, "run_times": {"this_property": ["Our DFT code, r²SCAN single point with Bader charges (8 atoms, 256 k-points): 15 s on 4 vCPUs (AMD EPYC)."]}}